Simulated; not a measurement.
{"formula": "WMoC", "space_group": "P2_1/c", "property": "Bader charges", "method": {"name": "r²SCAN, with Bader's analysis of the density", "program": "our DFT code", "known_error": "In our tests on over 100 crystals, our DFT code's and VASP's mean charges of an element differed by 0.01 e in the median, and by about 0.3 e at most, in perchlorates, where our DFT code's match a calculation with all the electrons."}, "notes": ["A Bader charge is not an oxidation state: in a salt it's usually smaller, and in an alloy it also counts how the atoms share the space.", "Our own script averages the atoms' charges, and gives any maximum of the density on a bond between two like atoms of a non-metal or metalloid to those atoms.", "Electrons between the atoms, as in an electride, count as an atom's unless the density has a maximum there.", "The values leave out spin–orbit coupling."], "values": {"mean_charges_e": {"W": 0.86, "Mo": 0.81, "C": -1.67}, "mean_basin_volumes_Å3": {"W": 14.4, "Mo": 13.7, "C": 9.2}}, "structure": {"cell": {"a": 4.722, "b": 5.206, "c": 7.675, "beta": 127.76}, "sites": [["W", "4e", 0.1386, 0.0811, 0.3794], ["Mo", "4e", 0.3764, 0.58, 0.6252], ["C", "4e", 0.1193, 0.2465, 0.6218]], "relaxed_in": "r²SCAN", "starting_structure": "a calculated one from the Alexandria database"}, "ground_state": {"method": "r²SCAN", "program": "our DFT code", "energy_above_hull_meV_per_atom": 44, "magnetic_order": "none"}, "run_times": {"this_property": ["Our DFT code, r²SCAN single point with Bader charges (12 atoms, 576 k-points): 19 s on 16 vCPUs (AMD EPYC)."]}}